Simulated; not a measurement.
{"formula": "MgFeSi2O6", "space_group": "C2/c", "property": "electronic permittivity and Born charges", "method": {"name": "HSE06 perturbation theory, with the ions held, on the structure from r²SCAN+U (U = 2.5 eV on Fe), in its magnetic order", "program": "dft", "known_error": "In our tests of HSE06 on 15 magnetic insulators, beside four in which it gave no value or didn't finish, the electronic permittivity was typically 6% from the measured one, and no crystal's mean error was much over 10%, except in two compounds of Eu, whose values were 20 and 51% too high."}, "notes": ["The indices and the reflectance, at normal incidence, hold well below the gap and above the vibrations, and the polarisability is by Clausius and Mossotti's relation. A single permittivity is a mean over directions, and the single index and the reflectance follow from the mean electronic permittivity. The principal indices are listed lowest first, and the birefringence is their spread.", "Tensors have x along a and y in the plane of a and b, and a Born tensor is that of the atom at its site's listed position, with a row for each direction of the field. An element's sites are numbered in the structure's order.", "The structure's stability wasn't tested in HSE06.", "The remaining notes are on the crystal's structure and ground state.", "In our tests on oxides, the gap in r²SCAN with a U missed measured ones by 0.5 eV on average, and was about as often too wide as too narrow.", "r²SCAN+U can choose the wrong magnetic order, or give one to a crystal that really has none."], "structure": {"cell": {"a": 10.073, "b": 8.881, "c": 5.358, "beta": 112.02}, "sites": [["Mg", "4e", 0, 0.2385, 0.25], ["Fe", "4e", 0, 0.5969, 0.25], ["Si", "8f", 0.2063, 0.0883, 0.6959], ["O", "8f", 0.1184, 0.2418, 0.6494], ["O", "8f", 0.121, 0.404, 0.1765], ["O", "8f", 0.1523, 0.0288, 0.3779]], "relaxed_in": "r²SCAN+U (U = 2.5 eV on Fe)", "starting_structure": "a calculated one from the Alexandria database"}, "values": {"electronic_permittivity": 2.85, "refractive_index": 1.69, "principal_refractive_indices": [1.683, 1.691, 1.694], "birefringence": 0.011, "reflectance_below_the_gap": 0.066, "electronic_polarisability_Å3_per_formula_unit": 10.1, "electronic_permittivity_tensor": [[2.86, 0, 0.01], [0, 2.83, 0], [0.01, 0, 2.87]], "born_charges_e": [{"site": "Mg", "mean": 2.09, "tensor": [[2.02, 0, 0.11], [0, 2.17, 0], [0.14, 0, 2.08]]}, {"site": "Fe", "mean": 2.3, "tensor": [[2.28, 0, -0.12], [0, 2.41, 0], [-0.11, 0, 2.21]]}, {"site": "Si", "mean": 3.28, "tensor": [[3.31, -0.25, -0.03], [-0.16, 3.12, -0.21], [-0.01, -0.35, 3.4]]}, {"site": "O1", "mean": -1.8, "tensor": [[-1.8, 0.71, 0.02], [0.66, -2.1, 0.12], [-0.03, 0.11, -1.48]]}, {"site": "O2", "mean": -1.83, "tensor": [[-2.13, 0.09, -0.3], [0.06, -1.57, -0.02], [-0.27, -0.01, -1.8]]}, {"site": "O3", "mean": -1.85, "tensor": [[-1.53, 0.49, 0.31], [0.42, -1.75, -0.62], [0.28, -0.62, -2.27]]}]}, "measured": ["Measured on MgFeSi2O6 (phase not stated): refractive index 1.7117 (at 589 nm, least principal value).", "Measured on MgFeSi2O6 (phase not stated): refractive index 1.7268 (at 589 nm, greatest principal value).", "Measured on FeMgSi2O6 (phase not stated): refractive index 1.737 (at 589 nm, greatest principal value)."], "ground_state": {"method": "r²SCAN+U", "program": "dft", "energy_above_hull_meV_per_atom": 32, "magnetic_order": "antiferromagnetic"}, "notes_on_the_results": {"notes": ["The remaining notes are on the crystal's structure and ground state.", "The crystal lies 32 meV per atom above another structure of this formula, one from the Materials Project in space group Pbca."]}, "run_times": {"this_property": ["HSE06 single point (40 atoms, 12 k-points, spin-polarised): 9.8 min on 16 vCPUs (AMD EPYC).", "HSE06 DFPT permittivity and Born charges with their ground state (40 atoms, 12 k-points, further k-points of its own for the field's response, spin-polarised): 6.3 min on 32 vCPUs (AMD EPYC).", "Together these used 6.0 vCPU-hours."]}}